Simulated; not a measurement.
{"formula": "Mn3CrSe8", "space_group": "R-3m", "property": "phonon-limited electrical resistivity", "method": {"name": "Harmonic phonons and their coupling to each spin's electrons by linear response in PBEsol, without spin–orbit coupling, and then the Boltzmann equation with the spins held in the ground state's order, whose result our own script scales to the converged plasma energies", "program": "dft", "known_error": "It leaves out magnons and disorder of the spins, and in our tests it gave 0.24 to 0.79 times the measured resistivities of seven magnets that are ordered at 300 K, and Fe's current a polarisation of 21%, against 77% measured in a film (arXiv:2412.20531)."}, "notes": ["The mesh of phonons stands for a supercell 12 Å wide.", "The resistivity that is given without an axis is the inverse of the conductivity's mean over directions, any mean free path is a mean too, and each plasma energy a root mean square.", "Magnons and disorder of the spins are left out. They add to the resistivity and mix the two spins' currents, the more so the nearer the ordering temperature is, which isn't calculated here.", "A magnet's phonons are interpolated plainly, with no correction from the mesh for the Fermi surface, which can put λ a fifth or more off.", "These numbers are for spins that are held in order, which can itself make directions differ. If the real crystal orders only below 300 K, or not at all, then at 300 K its current isn't polarised, and any disordered moments may scatter more than the phonons do.", "It's in PBEsol since we don't run r²SCAN's linear response on magnets.", "The remaining notes are on the crystal's structure and ground state.", "Without a U, r²SCAN+rVV10 can turn an insulating sulfide or selenide with moments into a metal, as r²SCAN did GaV₄S₈ in our tests, though most such metals had no gap in HSE06 either.", "r²SCAN+rVV10 can give a metal moments that are too large, or that the real one lacks, and can choose the wrong order."], "caution": "The crystal's structure or ground state is in some doubt; see the notes after the results.", "values": {"resistivity_300K_microohm_cm": 120, "resistivity_by_axis_300K_microohm_cm": {"a": 89, "c": 380}, "current_weighted_mean_free_path_300K_nm": 3.7, "currents_spin_polarisation_towards_the_majority_percent": -23, "largest_size_of_that_polarisation_along_any_direction_percent": 28, "carriers_by_spin": {"majority": {"plasma_energy_eV": 1.4, "states_at_fermi_level_per_eV_per_atom": 0.22, "electron_phonon_coupling_lambda": 0.44, "transport_electron_phonon_coupling": 0.53}, "minority": {"plasma_energy_eV": 1.4, "states_at_fermi_level_per_eV_per_atom": 0.23, "electron_phonon_coupling_lambda": 0.3, "transport_electron_phonon_coupling": 0.37}}}, "structure": {"cell": {"a": 7.055, "c": 17.827}, "sites": [["Mn", "9d", 0.5, 0, 0.5], ["Cr", "3b", 0, 0, 0.5], ["Se", "6c", 0, 0, 0.2456], ["Se", "18h", 0.1652, 0.8348, 0.087]], "relaxed_in": "r²SCAN+rVV10", "starting_structure": "a calculated one from the Alexandria database"}, "ground_state": {"method": "r²SCAN+rVV10", "program": "dft", "energy_above_hull_meV_per_atom": 3, "magnetic_order": "ferromagnetic", "kind_of_order_is_decided_in_this_method": false}, "notes_on_the_results": {"notes": ["The values aren't for the structure given, but for the one to which it relaxes again in PBEsol without dispersion forces, where its volume is 5.8% smaller and its cell's proportions change by 6%. The moments within its atoms' spheres are 21% below the ground state's, and its net moment is 10.29 μB per formula unit, against the ground state's 11.26.", "The current is shared between the spins by Ziman's formula, as if only phonons scattered, and no collision flipped a spin. Its polarisation is then −23% in the mean over directions, and runs from −28% to +28% with the direction.", "Any mean free path isn't scaled to the converged plasma energies, and its convergence wasn't checked. With an eighth of the points on the mesh for the Fermi surface, the resistivity differs by up to 18%. For a spin that carries much of the current, the density of states on the mesh for the Fermi surface is 4% above the converged one, so λ is probably about as much too high. The phonons' own mesh wasn't refined. The phonons were calculated directly at none of the wavevectors that would double the primitive cell, so an instability there could be missed.", "The remaining notes are on the crystal's structure and ground state.", "The magnetic order is undecided, since the lowest states are too close to rank with confidence."]}, "run_times": {"this_property": ["PBEsol single point (12 atoms, 50 k-points, spin-polarised): 38 s on 4 vCPUs (Intel Xeon).", "PBEsol relaxation, 2 runs (12 atoms, spin-polarised): 17 s (432 k-points, 4 steps) and 20 s (196 k-points, 8 steps) on 16 vCPUs (Intel Xeon).", "PBEsol DFPT electron–phonon coupling with its ground state and Boltzmann resistivity (12 atoms, 243 k-points, 9-point q-mesh, 4,608-point fine k- and q-mesh, spin-polarised): 2.6 h on 60 vCPUs (Intel Xeon).", "Together these used 155 vCPU-hours."]}}